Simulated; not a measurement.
{"material": "amorphous Y₀.₇Ca₀.₃O₁.₃₅ on GaN", "family": "amorphous insulators on GaN and silicon carbide", "design": {"channel": "GaN", "host": "Y", "guest": "Ca", "share": 0.3, "nitrogen": 0}, "what": "one periodic stack of amorphous Y₀.₇Ca₀.₃O₁.₃₅ and GaN(0001), with two interfaces", "formula": "Ca14Ga120Y32H18N120O71", "method": "Quenched from the melt with the learned potential PET-MAD, and partly relaxed in r²SCAN with the channel's inner planes held. The barriers use this stack's line-up, HSE06 edges for the channel, and dielectric-dependent PBE0 edges for the vibrating glass. The channel is two mirrored halves, whose backs are capped with hydrogen and face each other across a gap.", "check_against_measurements": {"summary": "Barriers for holes were compared with 18 photoemission values from three groups, mostly of simple oxides on GaN. A change of insulator within one group's values was 0.63 eV off, against 1.03 eV for predicting no change, but among the metal oxides alone it was hardly better than predicting no change. Barriers for electrons failed the same check (1.6 eV off, no better than no change), and oxynitrides, the interface's own dipole and the other properties are unchecked.", "properties": {"barrier for holes": {"bar": "missed, with an error in a change of 0.63 eV, where 0.5 was allowed and predicting no change gives 1.03", "least_change_taken_as_resolved": "0.65 eV"}}, "failed": {"barrier for electrons": "an error in a change of 1.63 eV, against a bar of 0.50 and 1.60 for predicting no change"}}, "known_limit": "Against 12 measured cases on GaN and SiC, ten of this method's conduction edges were within about 0.8 eV, as often high as low. MgO's was about 3 eV too low, and that of an oxide of Al and Ti 1.5 eV too high. So a change in the barrier for electrons between insulators was no better than predicting none.", "caveats": ["By our own rule, a cell is partly crystallised if its cations' strongest Bragg peak is over half a perfect crystal's. Glassy ones have 0.15 to 0.4 of it, and some lie between.", "The hybrid's gaps of these glasses can miss those of real films by about 2 eV either way. Silica's is 9.9 eV against a measured 8.9 (Afanas'ev and Stesmans, 2000), and MgO's barriers on GaN are 2.3 eV for holes and 0.1 for electrons, against a measured 1.2 and 2.8 (Supardan and colleagues, 2019)."], "quench_ps": 13.8, "partly_crystallised": false, "strongest_bragg_peak_of_the_cations": 0.309, "barriers_ev": {"electrons": 1.739, "holes": 0.643}, "r2scan_gap_at_one_k_point_ev": 2.025, "largest_force_left_ev_angstrom": 0.165, "structure_from_learned_potential": {"lattice_angstrom": [[9.567, 5.524, 0.0], [-9.567, 5.524, 0.0], [0.0, 0.0, 48.552]], "sites_fractional": [["Ga", 0.9972, 0.4982, 0.5826], ["Ga", 0.1653, 0.8233, 0.578], ["Ga", 0.0078, 0.9959, 0.5792], ["Ga", 0.178, 0.333, 0.5792], ["Ga", 0.3403, 0.6649, 0.5796], ["Ga", 0.3375, 0.1711, 0.5643], ["Ga", 0.5058, 0.5043, 0.5777], ["Ga", 0.6743, 0.8401, 0.5775], ["Ga", 0.5008, 0.9972, 0.5778], ["Ga", 0.6648, 0.328, 0.5782], ["Ga", 0.8349, 0.6696, 0.5796], ["Ga", 0.8415, 0.1671, 0.5797], ["N", 0.1682, 0.6595, 0.5662], ["N", 0.3326, 0.9985, 0.5643], ["N", 0.1666, 0.1645, 0.5632], ["N", 0.3381, 0.4998, 0.5645], ["N", 0.5029, 0.834, 0.5645], ["N", 0.506, 0.3375, 0.563], ["N", 0.6718, 0.6711, 0.5645], ["N", 0.8449, 0.0042, 0.5649], ["N", 0.6708, 0.164, 0.5654], ["N", 0.832, 0.4984, 0.5663], ["N", 0.0033, 0.8294, 0.5646], ["N", 0.0076, 0.336, 0.5671], ["Ga", 0.1664, 0.6639, 0.5255], ["Ga", 0.3329, 0.9951, 0.5231], ["Ga", 0.1616, 0.1663, 0.5229], ["Ga", 0.3337, 0.5003, 0.5247], ["Ga", 0.5003, 0.8324, 0.5246], ["Ga", 0.5054, 0.3386, 0.5225], ["Ga", 0.6683, 0.6681, 0.5247], ["Ga", 0.8346, 0.0009, 0.5249], ["Ga", 0.6679, 0.1663, 0.525], ["Ga", 0.8346, 0.5008, 0.5256], ["Ga", 0.9998, 0.8326, 0.5247], ["Ga", 0.0008, 0.3345, 0.526], ["N", 0.0, 0.5, 0.5112], ["N", 0.1667, 0.8333, 0.5112], ["N", 0.0, 0.0, 0.5112], ["N", 0.1667, 0.3333, 0.5112], ["N", 0.3333, 0.6667, 0.5112], ["N", 0.3333, 0.1667, 0.5112], ["N", 0.5, 0.5, 0.5112], ["N", 0.6667, 0.8333, 0.5112], ["N", 0.5, 0.0, 0.5112], ["N", 0.6667, 0.3333, 0.5112], ["N", 0.8333, 0.6667, 0.5112], ["N", 0.8333, 0.1667, 0.5112], ["Ga", 0.0, 0.5, 0.4709], ["Ga", 0.1667, 0.8333, 0.4709], ["Ga", 0.0, 0.0, 0.4709], ["Ga", 0.1667, 0.3333, 0.4709], ["Ga", 0.3333, 0.6667, 0.4709], ["Ga", 0.3333, 0.1667, 0.4709], ["Ga", 0.5, 0.5, 0.4709], ["Ga", 0.6667, 0.8333, 0.4709], ["Ga", 0.5, 0.0, 0.4709], ["Ga", 0.6667, 0.3333, 0.4709], ["Ga", 0.8333, 0.6667, 0.4709], ["Ga", 0.8333, 0.1667, 0.4709], ["N", 0.1667, 0.6667, 0.4577], ["N", 0.3333, 1.0, 0.4577], ["N", 0.1667, 0.1667, 0.4577], ["N", 0.3333, 0.5, 0.4577], ["N", 0.5, 0.8333, 0.4577], ["N", 0.5, 0.3333, 0.4577], ["N", 0.6667, 0.6667, 0.4577], ["N", 0.8333, 1.0, 0.4577], ["N", 0.6667, 0.1667, 0.4577], ["N", 0.8333, 0.5, 0.4577], ["N", 0.0, 0.8333, 0.4577], ["N", 1.0, 0.3333, 0.4577], ["Ga", 0.1667, 0.6667, 0.4174], ["Ga", 0.3333, 1.0, 0.4174], ["Ga", 0.1667, 0.1667, 0.4174], ["Ga", 0.3333, 0.5, 0.4174], ["Ga", 0.5, 0.8333, 0.4174], ["Ga", 0.5, 0.3333, 0.4174], ["Ga", 0.6667, 0.6667, 0.4174], ["Ga", 0.8333, 1.0, 0.4174], ["Ga", 0.6667, 0.1667, 0.4174], ["Ga", 0.8333, 0.5, 0.4174], ["Ga", 0.0, 0.8333, 0.4174], ["Ga", 1.0, 0.3333, 0.4174], ["N", 0.0, 0.5, 0.4042], ["N", 0.1667, 0.8333, 0.4042], ["N", 0.0, 0.0, 0.4042], ["N", 0.1667, 0.3333, 0.4042], ["N", 0.3333, 0.6667, 0.4042], ["N", 0.3333, 0.1667, 0.4042], ["N", 0.5, 0.5, 0.4042], ["N", 0.6667, 0.8333, 0.4042], ["N", 0.5, 0.0, 0.4042], ["N", 0.6667, 0.3333, 0.4042], ["N", 0.8333, 0.6667, 0.4042], ["N", 0.8333, 0.1667, 0.4042], ["Ga", 0.0, 0.5, 0.3639], ["Ga", 0.1667, 0.8333, 0.3639], ["Ga", 0.0, 0.0, 0.3639], ["Ga", 0.1667, 0.3333, 0.3639], ["Ga", 0.3333, 0.6667, 0.3639], ["Ga", 0.3333, 0.1667, 0.3639], ["Ga", 0.5, 0.5, 0.3639], ["Ga", 0.6667, 0.8333, 0.3639], ["Ga", 0.5, 0.0, 0.3639], ["Ga", 0.6667, 0.3333, 0.3639], ["Ga", 0.8333, 0.6667, 0.3639], ["Ga", 0.8333, 0.1667, 0.3639], ["N", 0.1667, 0.6667, 0.3507], ["N", 0.3333, 1.0, 0.3507], ["N", 0.1667, 0.1667, 0.3507], ["N", 0.3333, 0.5, 0.3507], ["N", 0.5, 0.8333, 0.3507], ["N", 0.5, 0.3333, 0.3507], ["N", 0.6667, 0.6667, 0.3507], ["N", 0.8333, 1.0, 0.3507], ["N", 0.6667, 0.1667, 0.3507], ["N", 0.8333, 0.5, 0.3507], ["N", 0.0, 0.8333, 0.3507], ["N", 1.0, 0.3333, 0.3507], ["H", 0.3333, 1.0, 0.3297], ["H", 0.1667, 0.1667, 0.3297], ["H", 0.3333, 0.5, 0.3297], ["H", 0.5, 0.8333, 0.3297], ["H", 0.6667, 0.6667, 0.3297], ["H", 0.6667, 0.1667, 0.3297], ["H", 0.8333, 0.5, 0.3297], ["H", 0.0, 0.8333, 0.3297], ["H", 1.0, 0.3333, 0.3297], ["Ga", 0.9931, 0.5056, 0.9962], ["Ga", 0.1668, 0.8323, 0.0064], ["Ga", 0.9959, 0.9996, 0.9976], ["Ga", 0.1752, 0.3416, 0.9983], ["Ga", 0.3355, 0.667, 0.9972], ["Ga", 0.3303, 0.1705, 0.0066], ["Ga", 0.5134, 0.5073, 0.9986], ["Ga", 0.6619, 0.8401, 0.9977], ["Ga", 0.5043, 0.0026, 0.9986], ["Ga", 0.6627, 0.3282, 0.0008], ["Ga", 0.8296, 0.6663, 0.0072], ["Ga", 0.8433, 0.1723, 0.9988], ["N", 0.1663, 0.6652, 0.0122], ["N", 0.3334, 0.0026, 0.0126], ["N", 0.1614, 0.1659, 0.0133], ["N", 0.3437, 0.5063, 0.0123], ["N", 0.4943, 0.8338, 0.0131], ["N", 0.499, 0.3343, 0.0139], ["N", 0.6696, 0.6778, 0.0142], ["N", 0.8329, 0.001, 0.0127], ["N", 0.6708, 0.1659, 0.0133], ["N", 0.8281, 0.4985, 0.0141], ["N", 0.0004, 0.8342, 0.0133], ["N", 0.0075, 0.3454, 0.0116], ["Ga", 0.1669, 0.6634, 0.0533], ["Ga", 0.3357, 0.0007, 0.0546], ["Ga", 0.1638, 0.167, 0.0538], ["Ga", 0.3348, 0.5011, 0.0525], ["Ga", 0.4992, 0.8327, 0.0528], ["Ga", 0.5017, 0.3357, 0.0543], ["Ga", 0.6648, 0.6685, 0.0542], ["Ga", 0.8322, 0.9998, 0.0527], ["Ga", 0.668, 0.1658, 0.0531], ["Ga", 0.8336, 0.4981, 0.0543], ["Ga", 1.0, 0.8353, 0.0548], ["Ga", 0.0009, 0.3348, 0.0522], ["N", 0.0, 0.5, 0.0667], ["N", 0.1667, 0.8333, 0.0667], ["N", 0.0, 0.0, 0.0667], ["N", 0.1667, 0.3333, 0.0667], ["N", 0.3333, 0.6667, 0.0667], ["N", 0.3333, 0.1667, 0.0667], ["N", 0.5, 0.5, 0.0667], ["N", 0.6667, 0.8333, 0.0667], ["N", 0.5, 0.0, 0.0667], ["N", 0.6667, 0.3333, 0.0667], ["N", 0.8333, 0.6667, 0.0667], ["N", 0.8333, 0.1667, 0.0667], ["Ga", 0.0, 0.5, 0.107], ["Ga", 0.1667, 0.8333, 0.107], ["Ga", 0.0, 0.0, 0.107], ["Ga", 0.1667, 0.3333, 0.107], ["Ga", 0.3333, 0.6667, 0.107], ["Ga", 0.3333, 0.1667, 0.107], ["Ga", 0.5, 0.5, 0.107], ["Ga", 0.6667, 0.8333, 0.107], ["Ga", 0.5, 0.0, 0.107], ["Ga", 0.6667, 0.3333, 0.107], ["Ga", 0.8333, 0.6667, 0.107], ["Ga", 0.8333, 0.1667, 0.107], ["N", 0.1667, 0.6667, 0.1202], ["N", 0.3333, 1.0, 0.1202], ["N", 0.1667, 0.1667, 0.1202], ["N", 0.3333, 0.5, 0.1202], ["N", 0.5, 0.8333, 0.1202], ["N", 0.5, 0.3333, 0.1202], ["N", 0.6667, 0.6667, 0.1202], ["N", 0.8333, 1.0, 0.1202], ["N", 0.6667, 0.1667, 0.1202], ["N", 0.8333, 0.5, 0.1202], ["N", 0.0, 0.8333, 0.1202], ["N", 1.0, 0.3333, 0.1202], ["Ga", 0.1667, 0.6667, 0.1605], ["Ga", 0.3333, 1.0, 0.1605], ["Ga", 0.1667, 0.1667, 0.1605], ["Ga", 0.3333, 0.5, 0.1605], ["Ga", 0.5, 0.8333, 0.1605], ["Ga", 0.5, 0.3333, 0.1605], ["Ga", 0.6667, 0.6667, 0.1605], ["Ga", 0.8333, 1.0, 0.1605], ["Ga", 0.6667, 0.1667, 0.1605], ["Ga", 0.8333, 0.5, 0.1605], ["Ga", 0.0, 0.8333, 0.1605], ["Ga", 1.0, 0.3333, 0.1605], ["N", 0.0, 0.5, 0.1737], ["N", 0.1667, 0.8333, 0.1737], ["N", 0.0, 0.0, 0.1737], ["N", 0.1667, 0.3333, 0.1737], ["N", 0.3333, 0.6667, 0.1737], ["N", 0.3333, 0.1667, 0.1737], ["N", 0.5, 0.5, 0.1737], ["N", 0.6667, 0.8333, 0.1737], ["N", 0.5, 0.0, 0.1737], ["N", 0.6667, 0.3333, 0.1737], ["N", 0.8333, 0.6667, 0.1737], ["N", 0.8333, 0.1667, 0.1737], ["Ga", 0.0, 0.5, 0.214], ["Ga", 0.1667, 0.8333, 0.214], ["Ga", 0.0, 0.0, 0.214], ["Ga", 0.1667, 0.3333, 0.214], ["Ga", 0.3333, 0.6667, 0.214], ["Ga", 0.3333, 0.1667, 0.214], ["Ga", 0.5, 0.5, 0.214], ["Ga", 0.6667, 0.8333, 0.214], ["Ga", 0.5, 0.0, 0.214], ["Ga", 0.6667, 0.3333, 0.214], ["Ga", 0.8333, 0.6667, 0.214], ["Ga", 0.8333, 0.1667, 0.214], ["N", 0.1667, 0.6667, 0.2272], ["N", 0.3333, 1.0, 0.2272], ["N", 0.1667, 0.1667, 0.2272], ["N", 0.3333, 0.5, 0.2272], ["N", 0.5, 0.8333, 0.2272], ["N", 0.5, 0.3333, 0.2272], ["N", 0.6667, 0.6667, 0.2272], ["N", 0.8333, 1.0, 0.2272], ["N", 0.6667, 0.1667, 0.2272], ["N", 0.8333, 0.5, 0.2272], ["N", 0.0, 0.8333, 0.2272], ["N", 1.0, 0.3333, 0.2272], ["H", 0.3333, 1.0, 0.2482], ["H", 0.1667, 0.1667, 0.2482], ["H", 0.3333, 0.5, 0.2482], ["H", 0.5, 0.8333, 0.2482], ["H", 0.6667, 0.6667, 0.2482], ["H", 0.6667, 0.1667, 0.2482], ["H", 0.8333, 0.5, 0.2482], ["H", 0.0, 0.8333, 0.2482], ["H", 1.0, 0.3333, 0.2482], ["O", 0.7321, 0.1923, 0.8487], ["Y", 0.5535, 0.4503, 0.8214], ["Y", 0.6635, 0.6289, 0.8806], ["O", 0.8927, 0.6241, 0.6753], ["Y", 0.7514, 0.5072, 0.9385], ["O", 0.8717, 0.1845, 0.9615], ["O", 0.8121, 0.6914, 0.9129], ["Ca", 0.873, 0.5405, 0.7668], ["O", 0.3709, 0.6692, 0.6167], ["O", 0.5913, 0.5137, 0.6686], ["O", 0.7309, 0.3112, 0.6717], ["O", 0.846, 0.1677, 0.6181], ["Ca", 0.4287, 0.2832, 0.7583], ["O", 0.1201, 0.2116, 0.8385], ["Y", 0.0502, 0.8854, 0.7537], ["O", 0.4577, 0.2446, 0.846], ["O", 0.4336, 0.1306, 0.7897], ["Y", 0.2058, 0.9074, 0.8813], ["Y", 0.6563, 0.4136, 0.7054], ["O", 0.9698, 0.4896, 0.6203], ["O", 0.3943, 0.8477, 0.7929], ["O", 0.5721, 0.7677, 0.9001], ["Y", 0.6767, 0.98, 0.8769], ["Y", 0.9385, 0.4878, 0.8377], ["O", 0.2082, 0.5542, 0.7242], ["O", 0.9476, 0.6398, 0.8097], ["Y", 0.347, 0.8124, 0.6453], ["Ca", 0.7989, 0.8612, 0.9342], ["O", 0.6257, 0.2996, 0.6157], ["O", 0.0927, 0.9377, 0.797], ["O", 0.1998, 0.0958, 0.8933], ["Ca", 0.4, 0.5016, 0.9383], ["Y", 0.3548, 0.0295, 0.6996], ["O", 0.9956, 0.3728, 0.8086], ["O", 0.6644, 0.6746, 0.8352], ["O", 0.2475, 0.3739, 0.6743], ["Y", 0.2629, 0.1292, 0.8181], ["O", 0.7273, 0.0808, 0.7244], ["O", 0.5072, 0.9985, 0.6702], ["O", 0.8466, 0.7104, 0.7376], ["O", 0.846, 0.6834, 0.6176], ["Ca", 0.0486, 0.1766, 0.9375], ["O", 0.3199, 0.6571, 0.9592], ["O", 0.8231, 0.9685, 0.8426], ["O", 0.7821, 0.3642, 0.9117], ["O", 0.8557, 0.4383, 0.7253], ["O", 0.5242, 0.2115, 0.7234], ["Ca", 0.0665, 0.3623, 0.64], ["Ca", 0.1301, 0.5566, 0.9295], ["O", 0.2107, 0.3144, 0.6155], ["Y", 0.8506, 0.2617, 0.7031], ["O", 0.2635, 0.767, 0.9053], ["O", 0.526, 0.7281, 0.7304], ["Ca", 0.5668, 0.0755, 0.7566], ["Y", 0.7684, 0.4893, 0.6403], ["Y", 0.8799, 0.7991, 0.8207], ["O", 0.0106, 0.857, 0.8599], ["O", 0.7645, 0.8211, 0.7859], ["Y", 0.383, 0.3563, 0.646], ["Y", 0.6545, 0.1462, 0.6393], ["O", 0.9673, 0.55, 0.9611], ["Y", 0.0299, 0.8, 0.6474], ["Ca", 0.2901, 0.0612, 0.6206], ["O", 0.2, 0.817, 0.6758], ["Y", 0.863, 0.1526, 0.8182], ["O", 0.3354, 0.3269, 0.7972], ["Ca", 0.3217, 0.3305, 0.8792], ["Ca", 0.3436, 0.658, 0.8718], ["O", 0.4997, 0.0102, 0.9615], ["Y", 0.3383, 0.7219, 0.7539], ["Y", 0.5795, 0.8055, 0.8103], ["O", 0.629, 0.8376, 0.9611], ["O", 0.4313, 0.6174, 0.7856], ["Y", 0.3739, 0.5381, 0.7039], ["O", 0.5278, 0.5045, 0.6146], ["O", 0.5109, 0.8713, 0.847], ["O", 0.7093, 0.8562, 0.6704], ["O", 0.2431, 0.4605, 0.904], ["O", 0.4252, 0.7005, 0.6724], ["O", 0.1909, 0.0503, 0.7261], ["Y", 0.5109, 0.0539, 0.8233], ["O", 0.1891, 0.8323, 0.616], ["O", 0.5424, 0.4264, 0.901], ["Y", 0.6288, 0.645, 0.7581], ["O", 0.5077, 0.4665, 0.727], ["O", 0.7366, 0.4788, 0.8535], ["O", 0.4708, 0.9993, 0.6151], ["O", 0.5722, 0.058, 0.9038], ["O", 0.8743, 0.049, 0.9035], ["O", 0.9475, 0.1895, 0.6723], ["Y", 0.8777, 0.0037, 0.6426], ["Y", 0.5657, 0.6891, 0.6403], ["O", 0.412, 0.9063, 0.7275], ["O", 0.6948, 0.8653, 0.6147], ["Y", 0.4607, 0.8429, 0.9331], ["O", 0.9911, 0.981, 0.9611], ["O", 0.5864, 0.5311, 0.964], ["O", 0.3219, 0.1493, 0.6625], ["O", 0.6456, 0.4748, 0.7802], ["O", 0.392, 0.5004, 0.847], ["O", 0.9856, 0.9326, 0.6725], ["Y", 0.5794, 0.8966, 0.7007], ["Ca", 0.8048, 0.7522, 0.6939], ["O", 0.1682, 0.6163, 0.8386], ["Y", 0.2379, 0.4394, 0.8151], ["Y", 0.1863, 0.7857, 0.8086], ["Y", 0.6254, 0.2917, 0.8786], ["O", 0.6724, 0.0452, 0.7963], ["O", 0.2164, 0.3412, 0.9624], ["Y", 0.7002, 0.1814, 0.9397], ["Y", 0.0083, 0.0472, 0.8708], ["Ca", 0.1281, 0.144, 0.6896], ["O", 0.1212, 0.7343, 0.7585], ["Ca", 0.0658, 0.6392, 0.7094], ["O", 0.0455, 0.9945, 0.6163], ["O", 0.6575, 0.3161, 0.9641], ["O", 0.2902, 0.9526, 0.8399]]}, "structure_after_r2scan": {"lattice_angstrom": [[9.567, 5.524, 0.0], [-9.567, 5.524, 0.0], [0.0, 0.0, 48.552]], "sites_fractional": [["Ga", 0.9932, 0.4964, 0.5828], ["Ga", 0.1616, 0.8217, 0.5779], ["Ga", 0.0032, 0.994, 0.5794], ["Ga", 0.173, 0.3319, 0.5791], ["Ga", 0.3364, 0.6632, 0.5793], ["Ga", 0.3347, 0.1699, 0.5647], ["Ga", 0.5022, 0.5016, 0.578], ["Ga", 0.6698, 0.8368, 0.5775], ["Ga", 0.4972, 0.995, 0.578], ["Ga", 0.6618, 0.3256, 0.5782], ["Ga", 0.8311, 0.6668, 0.5794], ["Ga", 0.8365, 0.1648, 0.5796], ["N", 0.165, 0.6583, 0.566], ["N", 0.3294, 0.9969, 0.5643], ["N", 0.1636, 0.1631, 0.5634], ["N", 0.3351, 0.4979, 0.5645], ["N", 0.4996, 0.8322, 0.5644], ["N", 0.5033, 0.3359, 0.563], ["N", 0.6677, 0.6683, 0.5645], ["N", 0.8406, 0.0017, 0.565], ["N", 0.6669, 0.1617, 0.5652], ["N", 0.8288, 0.4963, 0.5661], ["N", 0.9998, 0.828, 0.5646], ["N", 0.0032, 0.3339, 0.5669], ["Ga", 0.1659, 0.6637, 0.5256], ["Ga", 0.3327, 0.9951, 0.5233], ["Ga", 0.1613, 0.1663, 0.5232], ["Ga", 0.3335, 0.5001, 0.5248], ["Ga", 0.4999, 0.8323, 0.5247], ["Ga", 0.5052, 0.3386, 0.5228], ["Ga", 0.6678, 0.6676, 0.5248], ["Ga", 0.8342, 0.0006, 0.525], ["Ga", 0.6675, 0.166, 0.525], ["Ga", 0.8341, 0.5005, 0.5257], ["Ga", 0.9993, 0.8324, 0.5248], ["Ga", 0.0002, 0.3344, 0.5261], ["N", 0.0, 0.5, 0.5112], ["N", 0.1667, 0.8333, 0.5112], ["N", 0.0, 0.0, 0.5112], ["N", 0.1667, 0.3333, 0.5112], ["N", 0.3333, 0.6667, 0.5112], ["N", 0.3333, 0.1667, 0.5112], ["N", 0.5, 0.5, 0.5112], ["N", 0.6667, 0.8333, 0.5112], ["N", 0.5, 0.0, 0.5112], ["N", 0.6667, 0.3333, 0.5112], ["N", 0.8333, 0.6667, 0.5112], ["N", 0.8333, 0.1667, 0.5112], ["Ga", 0.0, 0.5, 0.4709], ["Ga", 0.1667, 0.8333, 0.4709], ["Ga", 0.0, 0.0, 0.4709], ["Ga", 0.1667, 0.3333, 0.4709], ["Ga", 0.3333, 0.6667, 0.4709], ["Ga", 0.3333, 0.1667, 0.4709], ["Ga", 0.5, 0.5, 0.4709], ["Ga", 0.6667, 0.8333, 0.4709], ["Ga", 0.5, 0.0, 0.4709], ["Ga", 0.6667, 0.3333, 0.4709], ["Ga", 0.8333, 0.6667, 0.4709], ["Ga", 0.8333, 0.1667, 0.4709], ["N", 0.1667, 0.6667, 0.4577], ["N", 0.3333, 1.0, 0.4577], ["N", 0.1667, 0.1667, 0.4577], ["N", 0.3333, 0.5, 0.4577], ["N", 0.5, 0.8333, 0.4577], ["N", 0.5, 0.3333, 0.4577], ["N", 0.6667, 0.6667, 0.4577], ["N", 0.8333, 1.0, 0.4577], ["N", 0.6667, 0.1667, 0.4577], ["N", 0.8333, 0.5, 0.4577], ["N", 0.0, 0.8333, 0.4577], ["N", 1.0, 0.3333, 0.4577], ["Ga", 0.1667, 0.6667, 0.4174], ["Ga", 0.3333, 1.0, 0.4174], ["Ga", 0.1667, 0.1667, 0.4174], ["Ga", 0.3333, 0.5, 0.4174], ["Ga", 0.5, 0.8333, 0.4174], ["Ga", 0.5, 0.3333, 0.4174], ["Ga", 0.6667, 0.6667, 0.4174], ["Ga", 0.8333, 1.0, 0.4174], ["Ga", 0.6667, 0.1667, 0.4174], ["Ga", 0.8333, 0.5, 0.4174], ["Ga", 0.0, 0.8333, 0.4174], ["Ga", 1.0, 0.3333, 0.4174], ["N", 0.0, 0.5, 0.4042], ["N", 0.1667, 0.8333, 0.4042], ["N", 0.0, 0.0, 0.4042], ["N", 0.1667, 0.3333, 0.4042], ["N", 0.3333, 0.6667, 0.4042], ["N", 0.3333, 0.1667, 0.4042], ["N", 0.5, 0.5, 0.4042], ["N", 0.6667, 0.8333, 0.4042], ["N", 0.5, 0.0, 0.4042], ["N", 0.6667, 0.3333, 0.4042], ["N", 0.8333, 0.6667, 0.4042], ["N", 0.8333, 0.1667, 0.4042], ["Ga", 0.0, 0.5, 0.3639], ["Ga", 0.1667, 0.8333, 0.3639], ["Ga", 0.0, 0.0, 0.3639], ["Ga", 0.1667, 0.3333, 0.3639], ["Ga", 0.3333, 0.6667, 0.3639], ["Ga", 0.3333, 0.1667, 0.3639], ["Ga", 0.5, 0.5, 0.3639], ["Ga", 0.6667, 0.8333, 0.3639], ["Ga", 0.5, 0.0, 0.3639], ["Ga", 0.6667, 0.3333, 0.3639], ["Ga", 0.8333, 0.6667, 0.3639], ["Ga", 0.8333, 0.1667, 0.3639], ["N", 0.1667, 0.6667, 0.3507], ["N", 0.3333, 1.0, 0.3507], ["N", 0.1667, 0.1667, 0.3507], ["N", 0.3333, 0.5, 0.3507], ["N", 0.5, 0.8333, 0.3507], ["N", 0.5, 0.3333, 0.3507], ["N", 0.6667, 0.6667, 0.3507], ["N", 0.8333, 1.0, 0.3507], ["N", 0.6667, 0.1667, 0.3507], ["N", 0.8333, 0.5, 0.3507], ["N", 0.0, 0.8333, 0.3507], ["N", 1.0, 0.3333, 0.3507], ["H", 0.3333, 1.0, 0.3297], ["H", 0.1667, 0.1667, 0.3297], ["H", 0.3333, 0.5, 0.3297], ["H", 0.5, 0.8333, 0.3297], ["H", 0.6667, 0.6667, 0.3297], ["H", 0.6667, 0.1667, 0.3297], ["H", 0.8333, 0.5, 0.3297], ["H", 0.0, 0.8333, 0.3297], ["H", 1.0, 0.3333, 0.3297], ["Ga", 0.993, 0.5052, 0.9966], ["Ga", 0.1665, 0.8333, 0.0057], ["Ga", 0.9951, 0.9999, 0.9972], ["Ga", 0.1777, 0.3377, 0.9986], ["Ga", 0.3342, 0.665, 0.9971], ["Ga", 0.328, 0.1728, 0.0046], ["Ga", 0.5122, 0.5066, 0.9981], ["Ga", 0.6605, 0.8404, 0.9974], ["Ga", 0.5024, 0.002, 0.9985], ["Ga", 0.6611, 0.3267, 0.0007], ["Ga", 0.8285, 0.6658, 0.0065], ["Ga", 0.8434, 0.1731, 0.9981], ["N", 0.1659, 0.666, 0.0121], ["N", 0.3327, 0.0046, 0.0124], ["N", 0.1587, 0.162, 0.0142], ["N", 0.3434, 0.5057, 0.0124], ["N", 0.4927, 0.833, 0.013], ["N", 0.4981, 0.334, 0.0137], ["N", 0.6687, 0.6777, 0.014], ["N", 0.8319, 0.0016, 0.0125], ["N", 0.6706, 0.1652, 0.0132], ["N", 0.8273, 0.4979, 0.014], ["N", 0.9993, 0.8337, 0.0131], ["N", 0.0093, 0.345, 0.0114], ["Ga", 0.167, 0.6638, 0.0531], ["Ga", 0.3357, 0.0015, 0.054], ["Ga", 0.164, 0.1662, 0.0539], ["Ga", 0.3348, 0.5011, 0.0524], ["Ga", 0.499, 0.8326, 0.0526], ["Ga", 0.5009, 0.3351, 0.0538], ["Ga", 0.6647, 0.6686, 0.0538], ["Ga", 0.8321, 0.0001, 0.0523], ["Ga", 0.668, 0.1656, 0.0529], ["Ga", 0.8332, 0.4982, 0.054], ["Ga", 0.9998, 0.8353, 0.0543], ["Ga", 0.0013, 0.3347, 0.052], ["N", 0.0, 0.5, 0.0667], ["N", 0.1667, 0.8333, 0.0667], ["N", 0.0, 0.0, 0.0667], ["N", 0.1667, 0.3333, 0.0667], ["N", 0.3333, 0.6667, 0.0667], ["N", 0.3333, 0.1667, 0.0667], ["N", 0.5, 0.5, 0.0667], ["N", 0.6667, 0.8333, 0.0667], ["N", 0.5, 0.0, 0.0667], ["N", 0.6667, 0.3333, 0.0667], ["N", 0.8333, 0.6667, 0.0667], ["N", 0.8333, 0.1667, 0.0667], ["Ga", 0.0, 0.5, 0.107], ["Ga", 0.1667, 0.8333, 0.107], ["Ga", 0.0, 0.0, 0.107], ["Ga", 0.1667, 0.3333, 0.107], ["Ga", 0.3333, 0.6667, 0.107], ["Ga", 0.3333, 0.1667, 0.107], ["Ga", 0.5, 0.5, 0.107], ["Ga", 0.6667, 0.8333, 0.107], ["Ga", 0.5, 0.0, 0.107], ["Ga", 0.6667, 0.3333, 0.107], ["Ga", 0.8333, 0.6667, 0.107], ["Ga", 0.8333, 0.1667, 0.107], ["N", 0.1667, 0.6667, 0.1202], ["N", 0.3333, 1.0, 0.1202], ["N", 0.1667, 0.1667, 0.1202], ["N", 0.3333, 0.5, 0.1202], ["N", 0.5, 0.8333, 0.1202], ["N", 0.5, 0.3333, 0.1202], ["N", 0.6667, 0.6667, 0.1202], ["N", 0.8333, 1.0, 0.1202], ["N", 0.6667, 0.1667, 0.1202], ["N", 0.8333, 0.5, 0.1202], ["N", 0.0, 0.8333, 0.1202], ["N", 1.0, 0.3333, 0.1202], ["Ga", 0.1667, 0.6667, 0.1605], ["Ga", 0.3333, 1.0, 0.1605], ["Ga", 0.1667, 0.1667, 0.1605], ["Ga", 0.3333, 0.5, 0.1605], ["Ga", 0.5, 0.8333, 0.1605], ["Ga", 0.5, 0.3333, 0.1605], ["Ga", 0.6667, 0.6667, 0.1605], ["Ga", 0.8333, 1.0, 0.1605], ["Ga", 0.6667, 0.1667, 0.1605], ["Ga", 0.8333, 0.5, 0.1605], ["Ga", 0.0, 0.8333, 0.1605], ["Ga", 1.0, 0.3333, 0.1605], ["N", 0.0, 0.5, 0.1737], ["N", 0.1667, 0.8333, 0.1737], ["N", 0.0, 0.0, 0.1737], ["N", 0.1667, 0.3333, 0.1737], ["N", 0.3333, 0.6667, 0.1737], ["N", 0.3333, 0.1667, 0.1737], ["N", 0.5, 0.5, 0.1737], ["N", 0.6667, 0.8333, 0.1737], ["N", 0.5, 0.0, 0.1737], ["N", 0.6667, 0.3333, 0.1737], ["N", 0.8333, 0.6667, 0.1737], ["N", 0.8333, 0.1667, 0.1737], ["Ga", 0.0, 0.5, 0.214], ["Ga", 0.1667, 0.8333, 0.214], ["Ga", 0.0, 0.0, 0.214], ["Ga", 0.1667, 0.3333, 0.214], ["Ga", 0.3333, 0.6667, 0.214], ["Ga", 0.3333, 0.1667, 0.214], ["Ga", 0.5, 0.5, 0.214], ["Ga", 0.6667, 0.8333, 0.214], ["Ga", 0.5, 0.0, 0.214], ["Ga", 0.6667, 0.3333, 0.214], ["Ga", 0.8333, 0.6667, 0.214], ["Ga", 0.8333, 0.1667, 0.214], ["N", 0.1667, 0.6667, 0.2272], ["N", 0.3333, 1.0, 0.2272], ["N", 0.1667, 0.1667, 0.2272], ["N", 0.3333, 0.5, 0.2272], ["N", 0.5, 0.8333, 0.2272], ["N", 0.5, 0.3333, 0.2272], ["N", 0.6667, 0.6667, 0.2272], ["N", 0.8333, 1.0, 0.2272], ["N", 0.6667, 0.1667, 0.2272], ["N", 0.8333, 0.5, 0.2272], ["N", 0.0, 0.8333, 0.2272], ["N", 1.0, 0.3333, 0.2272], ["H", 0.3333, 1.0, 0.2482], ["H", 0.1667, 0.1667, 0.2482], ["H", 0.3333, 0.5, 0.2482], ["H", 0.5, 0.8333, 0.2482], ["H", 0.6667, 0.6667, 0.2482], ["H", 0.6667, 0.1667, 0.2482], ["H", 0.8333, 0.5, 0.2482], ["H", 0.0, 0.8333, 0.2482], ["H", 1.0, 0.3333, 0.2482], ["O", 0.6953, 0.1816, 0.8495], ["Y", 0.5229, 0.4432, 0.8212], ["Y", 0.6516, 0.6224, 0.8807], ["O", 0.875, 0.6183, 0.6748], ["Y", 0.7565, 0.5061, 0.94], ["O", 0.8733, 0.1934, 0.961], ["O", 0.796, 0.6807, 0.9139], ["Ca", 0.8431, 0.5334, 0.7665], ["O", 0.3629, 0.6665, 0.6164], ["O", 0.5751, 0.5075, 0.6685], ["O", 0.7111, 0.3051, 0.6719], ["O", 0.8345, 0.1614, 0.6178], ["Ca", 0.4024, 0.2711, 0.7577], ["O", 0.0921, 0.1967, 0.8367], ["Y", 0.0256, 0.8771, 0.7528], ["O", 0.4319, 0.2383, 0.8448], ["O", 0.4025, 0.115, 0.7889], ["Y", 0.1548, 0.8579, 0.8778], ["Y", 0.6316, 0.4028, 0.7056], ["O", 0.9637, 0.4857, 0.6201], ["O", 0.3571, 0.8266, 0.794], ["O", 0.5476, 0.7557, 0.8993], ["Y", 0.6526, 0.9683, 0.8767], ["Y", 0.9063, 0.4944, 0.841], ["O", 0.1789, 0.5425, 0.7237], ["O", 0.9124, 0.6296, 0.8091], ["Y", 0.3321, 0.8053, 0.6453], ["Ca", 0.7967, 0.8609, 0.9344], ["O", 0.6181, 0.2924, 0.6152], ["O", 0.0606, 0.9254, 0.7964], ["O", 0.1733, 0.0668, 0.888], ["Ca", 0.396, 0.4817, 0.937], ["Y", 0.3339, 0.0193, 0.6995], ["O", 0.9782, 0.3799, 0.8137], ["O", 0.6289, 0.6647, 0.8355], ["O", 0.2253, 0.3639, 0.6743], ["Y", 0.234, 0.1169, 0.8176], ["O", 0.7034, 0.0728, 0.7246], ["O", 0.4889, 0.9912, 0.6703], ["O", 0.8203, 0.7022, 0.7375], ["O", 0.8354, 0.6764, 0.6172], ["Ca", 0.0524, 0.1867, 0.9365], ["O", 0.3139, 0.6441, 0.9593], ["O", 0.795, 0.9646, 0.8414], ["O", 0.7574, 0.3565, 0.9108], ["O", 0.8298, 0.429, 0.7254], ["O", 0.5014, 0.2012, 0.7232], ["Ca", 0.0482, 0.3541, 0.6405], ["Ca", 0.1227, 0.5452, 0.9302], ["O", 0.1982, 0.3128, 0.6157], ["Y", 0.8287, 0.2542, 0.7037], ["O", 0.2483, 0.7508, 0.9063], ["O", 0.4947, 0.716, 0.7304], ["Ca", 0.5416, 0.0676, 0.7567], ["Y", 0.7421, 0.4836, 0.6406], ["Y", 0.8437, 0.7902, 0.8194], ["O", 0.9532, 0.8261, 0.8601], ["O", 0.7262, 0.8099, 0.7852], ["Y", 0.3637, 0.3504, 0.6465], ["Y", 0.6443, 0.1405, 0.64], ["O", 0.965, 0.5486, 0.9614], ["Y", 0.0153, 0.7935, 0.647], ["Ca", 0.2836, 0.0575, 0.6209], ["O", 0.183, 0.8099, 0.6755], ["Y", 0.8318, 0.1535, 0.8198], ["O", 0.3088, 0.3136, 0.7958], ["Ca", 0.2894, 0.3125, 0.878], ["Ca", 0.3245, 0.6629, 0.8701], ["O", 0.4929, 0.0062, 0.9616], ["Y", 0.3081, 0.7107, 0.7541], ["Y", 0.5472, 0.7971, 0.8099], ["O", 0.6277, 0.8421, 0.9609], ["O", 0.4038, 0.6048, 0.7851], ["Y", 0.347, 0.5284, 0.7042], ["O", 0.5192, 0.497, 0.6151], ["O", 0.4805, 0.8634, 0.8473], ["O", 0.69, 0.8503, 0.6706], ["O", 0.1958, 0.4013, 0.9099], ["O", 0.4057, 0.6907, 0.6724], ["O", 0.1689, 0.0412, 0.7255], ["Y", 0.4798, 0.0466, 0.8239], ["O", 0.179, 0.8295, 0.6158], ["O", 0.5075, 0.4188, 0.8994], ["Y", 0.5962, 0.6328, 0.7579], ["O", 0.4806, 0.4548, 0.7263], ["O", 0.7031, 0.4716, 0.8549], ["O", 0.4636, 0.9931, 0.6151], ["O", 0.5565, 0.0457, 0.905], ["O", 0.8539, 0.0389, 0.9029], ["O", 0.9223, 0.1795, 0.6725], ["Y", 0.8617, 0.9957, 0.6427], ["Y", 0.5496, 0.6828, 0.6405], ["O", 0.388, 0.8965, 0.7278], ["O", 0.6844, 0.8559, 0.6146], ["Y", 0.448, 0.8353, 0.9328], ["O", 0.9887, 0.983, 0.9607], ["O", 0.5889, 0.5323, 0.9639], ["O", 0.3053, 0.1442, 0.6625], ["O", 0.6156, 0.4642, 0.7802], ["O", 0.3446, 0.4874, 0.8465], ["O", 0.967, 0.9238, 0.6724], ["Y", 0.5571, 0.8868, 0.7011], ["Ca", 0.7848, 0.7432, 0.6935], ["O", 0.118, 0.6569, 0.8498], ["Y", 0.2057, 0.4143, 0.8133], ["Y", 0.15, 0.7783, 0.8085], ["Y", 0.5911, 0.2803, 0.8794], ["O", 0.6431, 0.0417, 0.7968], ["O", 0.2348, 0.3159, 0.9651], ["Y", 0.6922, 0.1742, 0.939], ["Y", 0.9814, 0.0319, 0.8698], ["Ca", 0.1081, 0.1348, 0.6896], ["O", 0.0917, 0.7232, 0.7578], ["Ca", 0.0395, 0.6297, 0.709], ["O", 0.0349, 0.9911, 0.6166], ["O", 0.6542, 0.3113, 0.9641], ["O", 0.2565, 0.9459, 0.8388]]}, "definitions": "The barrier for holes is the channel's valence edge less the insulator's, and that for electrons is the insulator's conduction edge less the channel's. By our own rule, the glass's valence edge passes over one filled level for every 20 anions, which in oxides usually puts it 0.2 to 0.7 eV under the highest, and with nitrogen can put it further. Its conduction edge passes over up to as many empty levels that are spread over fewer than ten atoms.", "run_times": ["r²SCAN and HSE06 on the channel's crystal (4 atoms): 11 s on 16 vCPUs (Intel Xeon).", "melt, quench and vibrations of the glass with PET-MAD, 6 runs (101 atoms): 851 to 2,012 s each on 4 vCPUs (AMD EPYC, Intel Xeon).", "r²SCAN relaxation of the glass in the DFT code, 6 runs (101 atoms): 153 to 250 s each on 16 vCPUs (AMD EPYC, Intel Xeon).", "levels of the glass in the DFT code, once with HSE06 and twice with dielectric-dependent PBE0, 6 runs (101 atoms): 224 to 438 s each on 16 vCPUs (AMD EPYC, Intel Xeon).", "melt and quench of the insulator on the channel with PET-MAD, 10 runs (285 atoms): 1,092 to 7,835 s each on 16 vCPUs (AMD EPYC, Intel Xeon).", "r²SCAN relaxation of the stack in the DFT code, 10 runs (375 atoms): 367 to 908 s each on 16 vCPUs (AMD EPYC, Intel Xeon)."]}